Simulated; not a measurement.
{"formula": "KAgMgF4", "space_group": "I4mm", "property": "refractive index and optical absorption", "method": {"name": "r²SCAN by independent particles, moved to HSE06's gap, without excitons, local fields, phonons or spin–orbit coupling", "program": "dft", "known_error": "In our tests on 54 crystals with direct gaps over 1.2 eV, it missed the refractive index measured below the gap by 3% on average, while Abbe numbers were about a quarter too high, and absorption near the edge was often only half the measured."}, "notes": ["The onsets rest on HSE06's gap, which is too narrow in such halides, and leave out excitons, which lower a real edge and so take back part of that error. In our tests on five, that gap lay from 1.5 eV under the measured edge of absorption to 0.3 above it.", "The remaining notes are on the crystal's structure and ground state.", "r²SCAN puts Cu's and Ag's filled d levels too high, so such a compound's gap is typically 1 to 2 eV too narrow, and can close."], "caution": "Some of these results are doubtful; see the notes after them.", "structure": {"cell": {"a": 3.905, "c": 12.703}, "sites": [["K", "2a", 0, 0, 0], ["Ag", "2a", 0, 0, 0.3003], ["Mg", "2a", 0, 0, 0.6513], ["F", "2a", 0, 0, 0.4904], ["F", "2a", 0, 0, 0.8052], ["F", "4b", 0, 0.5, 0.151]], "relaxed_in": "r²SCAN", "starting_structure": "a calculated one from the Alexandria database"}, "values": {"refractive_index_at_long_wavelengths": 1.51, "electronic_permittivity": 2.27, "refractive_index_at_589_nm": 1.52, "refractive_index_at_589_nm_by_polarisation": {"across c": 1.52, "along c": 1.51}, "birefringence_at_long_wavelengths": 0.01, "birefringence_at_589_nm": 0.011, "abbe_number": 66, "onset_of_direct_absorption_at_1_per_μm_eV": 5.41, "onset_above_band_gap_eV": 0.76, "onset_of_direct_absorption_at_10_per_μm_eV": 6.95, "direct_absorption_at_589_nm_per_μm": 0, "efficiency_of_an_ideal_solar_cell_0.5_μm_thick_by_direct_absorption_percent": 0.0}, "ground_state": {"method": "r²SCAN", "program": "dft", "energy_above_hull_meV_per_atom": 58, "magnetic_order": "none"}, "notes_on_the_results": {"notes": ["Every transition is moved up by 1.56 eV, which makes the least direct gap 5.21 eV, as in HSE06. The band gap in HSE06 is 4.65 eV, and without phonons nothing is absorbed between the two.", "The transition across r²SCAN's least direct gap, at Γ, is weak: its Kane energy 2|p|²/m is 0.11 eV, as a mean over polarisations (0.03 across c and 0.26 along c). That is summed over the 3 transitions within about 0.03 eV of the lowest. The first transition at that point whose mean Kane energy is 1 eV or more lies 1.45 eV higher.", "Some polarisation reaches 1 per μm at 5.32 eV, and at 5.42 eV all of them do, a spread of 0.11 eV. By axis, it is first reached at 5.42 eV across c and 5.32 eV along c.", "Up to 12 eV, the mean ε₂, smoothed by 0.1 eV, has peaks of 0.74 at 7.6 eV and 1.6 at 11.1 eV.", "Spin–orbit coupling, which is left out, narrows the band gap by 0.08 eV, and may move the onsets by as much."]}, "run_times": {"this_property": ["HSE06 single point with band energies (7 atoms, 75 k-points, bands at 5 k-points): 5 s on 16 vCPUs (AMD EPYC).", "r²SCAN single point with independent-particle optics (7 atoms, 147 k-points, 55 bands, k·p interpolation between the k-points): 22 s on 4 vCPUs (Intel Xeon).", "r²SCAN single point with independent-particle optics (7 atoms, 147 k-points, 1 k-point for the optics, 13 empty bands): 14 s on 4 vCPUs (Intel Xeon).", "Together these used 3.7 vCPU-minutes."]}}